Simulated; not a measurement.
{"formula": "Y6C3Se2", "space_group": "C2/m", "property": "magnetic moments under pressure", "method": {"name": "r²SCAN, from cells of slightly less and more volume with the shape and atoms relaxed, at 0 K", "program": "dft", "known_error": "In our tests of r²SCAN on three strongly magnetic metals, the net moment's fall with pressure was within 12% of the measured one in two of them, but three times too small in YFe₂, and in 29 crystals whose d ln m/d ln V was 1 or more, another meta-GGA found no magnetic order in half, and typically differed by a factor of two in the rest."}, "caution": "The crystal's structure or ground state is in some doubt; see the notes after the results.", "structure": {"cell": {"a": 6.428, "b": 11.135, "c": 6.935, "beta": 108.11}, "sites": [["Y", "4i", 0.2636, 0, 0.8031], ["Y", "8j", 0.2319, 0.1686, 0.2011], ["C", "2a", 0, 0, 0], ["C", "4g", 0, 0.3312, 0], ["Se", "4h", 0, 0.1659, 0.5]], "relaxed_in": "r²SCAN", "starting_structure": "a calculated one from the Alexandria database"}, "values": {"log_moment_slope_with_log_volume": 1.11, "hydrostatic_bulk_modulus_GPa": 85.8}, "ground_state": {"method": "r²SCAN", "program": "dft", "energy_above_hull_meV_per_atom": 0, "magnetic_order": "ferromagnetic", "kind_of_order_is_decided_in_this_method": false}, "notes_on_the_results": {"notes": ["With 2% less and more volume (steps of 0.02 in ln V), and the shape and atoms relaxed, in the same magnetic order, the pressure changes by +1.79 and −1.64 GPa, which is a bulk modulus of 85.8 GPa. Each 1% of volume changes a by 0.30%, b by 0.30% and c by 0.40%, and the angles too.", "The integral of the spin density's size, which is 0.09 μB per atom, changes by −1.92% when squeezed and by +2.51% when stretched, so d ln m/d ln V is 1.11. The net moment changes by −0.016 and +0.021 μB per formula unit.", "The remaining notes are on the crystal's structure and ground state.", "The magnetic order is undecided, since a rougher run with opposed spins, which are slight within the atomic spheres, ended near or below parallel spins and wasn't followed up. DFT often gives a metal weak moments that the real one lacks, so this one's may not be real."]}, "run_times": {"this_property": ["r²SCAN relaxation in a fixed cell, 7 runs (11 atoms, 448 k-points, spin-polarised): from 41 s to 68 s (both of those: 4 steps) on 16 vCPUs (AMD EPYC), summing to 6.2 min."]}}